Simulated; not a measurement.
{"material": "amorphous B₇₆N₂₄ at 2.865 g/cm³", "family": "covalent amorphous films", "design": {"base": "B", "second": "N", "second_percent": 24, "third": null, "third_percent": 0, "fourth": null, "fourth_percent": 0, "packing": 97}, "nominal_atomic_percent": {"B": 76.0, "N": 24.0}, "method": "One cell of this glass, which learned potentials quenched from the melt and DFT then relaxed. One cell's values scatter about the glass's. Springs hindered gas molecules from forming while it was hot, and where there is Si they also hinder any O from bonding to C or H. The density is an input. So fast a quench leaves far more dangling bonds than a real film has, and the composition may really crystallise or unmix. VASP then calculated the cells in r²SCAN+rVV10 at one k-point, without spin. A cell counts as relaxed if no force is over 0.15 eV/Å. A learned potential proposes how the ions follow a strain or a field, and directions in which it slides are pinned. That can leave one cell's modulus a fifth too high. The moduli are Voigt's averages, an upper bound. Neighbours are counted within 0.4 Å of the sum of their covalent radii but not across four-membered rings, and their means are over the atoms other than hydrogen. The mean bond length averages each kind of bond's median, and leaves out bonds to hydrogen. The formation energy is from the elements' crystals and molecules, whose runs had their own cutoff and k-meshes, with no correction. The electrons' responses are plain r²SCAN's. The spectrum is of independent electrons on a finer mesh, with the empty bands raised by HSE06's shift. The index is at 633 nm, from ε∞ in a finite field, with that spectrum's dispersion. A defect's absorption can pull a cell's index below √ε∞.", "check_against_measurements": {"summary": "Against measurements on deposited films, at their measured densities, this method's mean error, and its root-mean-square error in a change, were: Young's modulus 15% high and 31% (9 cases, and 4 with no value); index 31% high and 76% (10 cases, and 7 with no value); dielectric constant κ 4% low and 23% (13 cases, and 1 with no value). Over amorphous materials of all sorts, they were 1% high and 2% for 50 bond lengths, and 1% high and 13% for 53 coordination numbers. The index did no better than predicting no change. No formation energy or thermal conductivity was compared.", "properties": {"Young's modulus": {"bar": "missed, with an error in a change of 31%, against a bar of 22% and 143% for predicting no change", "least_change_taken_as_resolved": "37%"}, "dielectric constant κ": {"bar": "missed, with an error in a change of 23%, against a bar of 15% and 40% for predicting no change", "least_change_taken_as_resolved": "27%"}, "mean bond length": {"bar": "missed, with an error in a change of 2.7% among films, against a bar of 2% and 22% for predicting no change", "least_change_taken_as_resolved": "4%"}, "mean coordination number": {"bar": "missed, with an error in a change of 13% (15% among films), against a bar of 10% and 69% for predicting no change", "least_change_taken_as_resolved": "17%"}}, "failed": {"refractive index": "an error in a change of 76%, against a bar of 3.5% and 18% for predicting no change"}}, "atoms_in_the_cell": {"B": 76, "N": 24}, "density_g_per_cm3": 2.865, "youngs_modulus_gpa": 513.768, "mean_coordination": 4.8, "mean_bond_length_angstrom": 1.678, "formation_energy_ev_per_atom": -0.228, "pressure_gpa": 9.312, "bulk_modulus_gpa": 283.846, "shear_modulus_gpa": 214.369, "hse06_gap_between_levels_at_gamma_ev": 0.814, "failures": ["It gave no response to a field. Its ε∞ was very uneven or far too large, as a level in the gap can make it, and is left out."], "structure_from_the_learned_potential": {"cubic_cell_side_angstrom": 8.755, "positions_angstrom": {"B": [[0.243, 4.936, 7.544], [0.918, 7.299, 4.173], [5.086, 1.03, 3.032], [2.378, 7.181, 8.225], [5.979, 5.745, 8.325], [5.878, 0.405, 4.411], [4.991, 6.005, 1.058], [1.763, 5.466, 3.167], [0.333, 1.927, 1.18], [3.471, 3.301, 6.361], [7.899, 8.167, 7.473], [2.611, 8.577, 6.901], [5.79, 3.822, 8.049], [3.271, 4.259, 7.813], [3.758, 7.574, 0.576], [7.281, 4.665, 7.846], [7.106, 3.446, 0.335], [2.4, 4.084, 5.454], [2.404, 2.874, 2.633], [4.782, 4.931, 2.801], [4.612, 2.251, 5.697], [5.189, 8.099, 3.326], [8.508, 6.571, 2.18], [7.408, 4.122, 6.181], [5.64, 0.421, 0.153], [5.129, 3.627, 6.452], [7.996, 0.158, 3.106], [5.535, 2.115, 4.274], [7.03, 8.128, 0.841], [0.832, 7.786, 0.447], [1.366, 0.107, 7.973], [6.309, 6.906, 3.014], [3.784, 0.695, 0.654], [2.717, 1.174, 8.216], [0.793, 3.539, 5.119], [1.586, 4.171, 8.271], [5.503, 5.746, 5.045], [6.335, 3.497, 4.173], [3.298, 6.888, 6.56], [7.465, 1.819, 4.967], [7.984, 5.308, 4.081], [5.09, 1.619, 1.402], [3.562, 4.976, 1.54], [2.182, 6.942, 1.228], [5.988, 2.219, 6.935], [3.556, 1.559, 2.322], [0.921, 3.226, 6.984], [2.468, 2.762, 7.66], [1.431, 0.713, 0.797], [2.349, 0.586, 5.322], [2.984, 8.457, 1.821], [7.496, 7.571, 5.263], [2.121, 3.944, 3.883], [0.9, 8.645, 6.031], [4.678, 8.156, 5.225], [1.346, 8.304, 2.003], [7.082, 4.593, 1.86], [5.552, 3.214, 0.904], [2.294, 5.816, 5.781], [1.062, 1.014, 4.391], [3.039, 5.294, 4.379], [7.956, 5.904, 8.717], [1.009, 4.488, 1.15], [8.487, 2.802, 2.995], [0.615, 5.857, 6.097], [2.174, 5.699, 7.453], [8.461, 2.046, 7.343], [4.185, 3.49, 1.856], [7.164, 1.231, 1.015], [4.885, 0.713, 6.399], [2.504, 6.991, 4.562], [3.689, 0.036, 3.22], [5.778, 6.971, 7.132], [4.482, 4.505, 0.193], [3.228, 1.52, 6.437], [5.449, 7.341, 0.11]], "N": [[7.467, 4.024, 3.243], [7.34, 0.25, 4.541], [6.045, 4.353, 5.503], [0.724, 8.635, 3.377], [4.446, 5.382, 4.071], [5.964, 5.627, 2.179], [7.966, 2.203, 0.103], [6.946, 7.611, 6.635], [3.272, 8.322, 4.571], [8.187, 7.437, 8.691], [7.473, 7.67, 2.257], [4.776, 6.81, 6.063], [8.546, 4.725, 5.319], [0.163, 2.277, 4.387], [0.106, 0.513, 7.186], [5.701, 0.948, 7.563], [6.851, 6.395, 4.389], [0.935, 3.121, 1.938], [8.389, 5.399, 1.302], [2.172, 5.514, 1.717], [7.364, 2.449, 6.356], [0.247, 7.334, 5.534], [7.912, 1.466, 2.282], [0.378, 6.112, 3.4]]}}, "structure_relaxed_by_dft": {"cubic_cell_side_angstrom": 8.755, "positions_angstrom": {"B": [[0.105, 4.861, 7.547], [0.939, 7.318, 4.199], [5.127, 1.0, 2.907], [2.238, 7.136, 8.204], [5.964, 5.738, 8.344], [5.889, 0.55, 4.353], [4.97, 5.983, 1.055], [1.768, 5.451, 3.15], [0.316, 1.918, 1.158], [3.498, 3.321, 6.365], [7.879, 8.141, 7.494], [2.641, 8.561, 6.957], [5.73, 3.768, 8.081], [3.227, 4.281, 7.771], [3.769, 7.459, 0.55], [7.197, 4.677, 7.852], [7.023, 3.467, 0.397], [2.493, 4.112, 5.411], [2.404, 3.026, 2.564], [4.777, 4.984, 2.77], [4.568, 2.211, 5.682], [5.185, 8.156, 3.394], [8.493, 6.547, 2.21], [7.435, 4.111, 6.175], [5.889, 0.361, 0.114], [5.141, 3.594, 6.459], [8.025, 0.184, 3.091], [5.228, 2.241, 4.095], [7.061, 8.041, 0.831], [0.837, 7.778, 0.459], [1.37, 0.096, 7.993], [6.291, 6.919, 3.024], [4.003, 0.493, 0.536], [2.792, 1.113, 8.278], [0.862, 3.527, 5.188], [1.542, 4.137, 8.223], [5.536, 5.749, 5.04], [6.231, 3.573, 4.144], [3.3, 6.894, 6.546], [7.805, 1.666, 5.097], [8.007, 5.308, 4.097], [5.229, 1.459, 1.278], [3.528, 4.957, 1.546], [2.183, 6.927, 1.181], [6.001, 2.176, 6.868], [3.742, 2.051, 3.086], [0.921, 3.122, 6.976], [2.474, 2.74, 7.686], [1.407, 0.71, 0.778], [2.316, 0.527, 5.387], [3.024, 8.36, 1.773], [7.481, 7.576, 5.273], [2.127, 3.967, 3.894], [0.911, 8.57, 6.121], [4.696, 8.204, 5.224], [1.405, 8.365, 2.006], [7.119, 4.586, 1.847], [5.349, 3.118, 0.857], [2.328, 5.823, 5.779], [1.163, 1.05, 4.325], [3.063, 5.322, 4.354], [7.915, 5.88, 8.728], [0.997, 4.507, 1.12], [8.475, 2.801, 2.999], [0.617, 5.867, 6.114], [1.989, 5.702, 7.393], [8.45, 2.04, 7.393], [4.075, 3.469, 1.954], [7.024, 1.338, 1.065], [4.89, 0.678, 6.39], [2.52, 7.017, 4.504], [3.604, 0.184, 3.159], [5.784, 6.941, 7.09], [4.437, 4.542, 0.134], [3.149, 1.578, 6.464], [5.41, 7.337, 0.098]], "N": [[7.454, 4.031, 3.279], [7.369, 0.328, 4.547], [6.072, 4.357, 5.498], [0.755, 8.664, 3.366], [4.488, 5.404, 4.051], [5.977, 5.626, 2.159], [7.917, 2.228, 0.116], [6.944, 7.59, 6.63], [3.266, 8.35, 4.545], [8.175, 7.397, 8.7], [7.484, 7.674, 2.265], [4.781, 6.819, 6.042], [8.585, 4.722, 5.335], [0.251, 2.27, 4.394], [0.077, 0.487, 7.19], [5.764, 0.914, 7.513], [6.864, 6.411, 4.389], [0.927, 3.123, 1.924], [8.391, 5.408, 1.317], [2.143, 5.512, 1.697], [7.371, 2.431, 6.285], [0.235, 7.339, 5.549], [7.921, 1.48, 2.282], [0.403, 6.127, 3.409]]}}, "run_times": ["melt and quenches on learned NEPs in LAMMPS, and an anneal on PET-MAD-S 1.6, 6 runs (100 atoms): 6,436 to 6,781 s each on 4 vCPUs (AMD EPYC).", "r²SCAN+rVV10 relaxation in VASP, 6 runs (100 atoms): 349 to 625 s each on 16 vCPUs (AMD EPYC, Intel Xeon).", "r²SCAN response to a field in VASP, 4 runs (100 atoms): 774 to 1,038 s each on 16 vCPUs (AMD EPYC).", "r²SCAN+rVV10 force constants in VASP, with no result: 182 s on 16 vCPUs (Intel Xeon).", "r²SCAN+rVV10 elastic constants in VASP, 6 runs (100 atoms): 401 to 1,115 s each on 16 vCPUs (AMD EPYC, Intel Xeon).", "HSE06 levels in VASP, 4 runs (100 atoms): 42 to 68 s each on 16 vCPUs (AMD EPYC, Intel Xeon).", "r²SCAN optical spectrum in VASP, 4 runs (100 atoms): 222 to 319 s each on 16 vCPUs (AMD EPYC).", "r²SCAN+rVV10 force constants in VASP, 3 runs (100 atoms): 353 to 683 s each on 16 vCPUs (AMD EPYC, Intel Xeon)."]}